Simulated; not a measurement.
{"formula": "SrSeO3", "space_group": "P2_1/c", "property": "point defect", "of": {"defect": "interstitial Li"}, "method": {"name": "r²SCAN+rVV10 supercell at one k-point, searched from several starting structures in PBEsol, corrected for its size, and set against HSE06's band edges", "program": "VASP 6.6.1, with our DFT code for the band edges and the permittivity, and pydefect 0.10.1 for the correction"}, "notes": ["Charges from +1 to −3 were calculated, in a supercell of 80 atoms whose images lie 11.4 Å apart. There, at one mean-value k-point, away from Γ, VASP relaxed eleven defect structures with PBEsol, and then, with r²SCAN+rVV10, the best at each charge that the defect held. A relaxation stops, often at its first step in the second functional, once it is predicted to gain under 4 meV more in the first or 8 meV in the second, and that gain is counted. One that runs out of steps may have up to 50 meV left. The size correction (after Kumagai and Oba) uses a static permittivity of 9.1 to 16.7 by axis.", "Only its likeliest places were calculated, so a lower one may have been missed. Only the nearest neighbours are listed, so longer bonds may be left out. HSE06 often makes so wide a gap too narrow, by a few tenths of an eV or, in the widest, by over 2 eV, so levels may lie further from one edge or both than is given, and one just inside the true gap may be missed. The edges' error also passes into the formation energies of charged states, and of those with a shallow or localised carrier.", "The remaining notes are on the crystal's structure and ground state.", "The gap in r²SCAN+rVV10 is typically 20 to 30% too narrow, by our tests."], "caution": "Some of these results are doubtful; see the notes after them.", "values": {"host_band_gap_eV": 5.89, "stable_charges": [1], "further_charges_may_be_stable": true, "transition_levels": [], "formation_energy_with_fermi_level_at_valence_band_top_eV": {"+1": -1.25}, "formation_energy_with_fermi_level_in_mid_gap_eV": 1.7, "growth_for_these_energies": {"favours_the_defect": "most", "chemical_potentials_from_elements_at_0_K_eV": {"Li": -2.22}, "in_equilibrium_with": ["solid SrSe from the Materials Project", "solid SrO from the Materials Project", "solid Li₂SeO₃ (structure by analogy)"]}}, "structure": {"cell": {"a": 5.706, "b": 6.486, "c": 8.132, "beta": 95.38}, "sites": [["Sr", "4e", 0.1454, 0.215, 0.1746], ["Se", "4e", 0.3424, 0.6927, 0.0823], ["O", "4e", 0.0966, 0.6584, 0.5973], ["O", "4e", 0.3539, -0.0628, 0.7657], ["O", "4e", 0.2296, 0.5087, 0.9479]], "relaxed_in": "r²SCAN+rVV10", "starting_structure": "a calculated one from the Alexandria database"}, "ground_state": {"method": "r²SCAN+rVV10", "program": "our DFT code", "energy_above_hull_meV_per_atom": 71, "magnetic_order": "none"}, "notes_on_the_results": {"notes": ["Aligned by the mean electrostatic potential, HSE06's valence-band top lies 0.63 eV below r²SCAN+rVV10's, and its conduction-band bottom 0.45 eV above r²SCAN+rVV10's, whose gap is 4.81 eV with the supercell's settings. Unless it is said below, a deep level stays put while those edges move, so its depth changes by that edge's shift.", "At a charge of +1, it has 3 O at 1.90 to 2.28 Å. At a charge of −1, it has 4 O at 1.86 to 1.99 Å, and one O atom has moved 1.1 Å off its site. At a charge of −3, it has 5 O at 1.90 to 2.16 Å, and one O atom has moved 1.6 Å off its site.", "From its element at 0 K, whatever else that would form, it costs 2.22 eV less.", "The following capture's numbers are only for information, and aren't settled, since the energy of one of its two charges isn't. At a charge of −1 the defect can capture a hole from the valence-band top, which frees 3.10 eV. The atoms then move, by 4.0 amu^½ Å in mass-weighted distance, and give 1.25 eV to phonons, so the emission peaks at 1.85 eV. Of that relaxation, 0.34 eV is the correction for the cell's size, mostly for the ions' polarisation beyond it. The motion and its forces are only those within the cell. By the forces that set off that motion, the phonons' mean energy is 46 meV, and so the Huang–Rhys factor is 27. That makes the band 0.56 eV wide at half its height in the cold, and 0.67 eV at 300 K. The two states' parabolas cross 0.68 eV up, which is the classical barrier to capture without light. Any error in HSE06's gap passes into these energies. This capture is at the level (0/−1), 3.10 eV above the valence-band top and 2.79 eV below the conduction-band bottom. That isn't among the levels above, since the state at a charge of 0 misses being stable by 0.39 eV where it comes nearest. In that state, with one unpaired electron and 83% of the atoms' spin on one Se and two O, it has 4 O at 1.85 to 1.99 Å, and one O atom has moved 0.8 Å off its site.", "At a charge of −3 at least one starting structure didn't settle, or rearranged the whole cell, and is left out. At a charge of −1 or −3 the defect has more electrons than its kind usually holds. The extra electrons may be trapped on the host's atoms beside it, and no run shows whether they would be lower if trapped far away.", "A charge more negative than 0 would be unusual for this defect, and isn't counted. Whether a charge more negative than +1 is stable isn't known, since that turns on an energy that this method can't give.", "These numbers aren't settled, and are only for information. With the Fermi level at the valence-band top, the formation energy came out at 2.62 eV at a charge of 0, 5.72 eV at −1, 10.04 eV at −2 and 14.28 eV at −3. Counted from the valence-band top, the runs put the level (+1/−1) at 3.48 eV and the level (−1/−3) at 4.28 eV.", "O₂ is taken as no richer than at 1000 K and 1 bar, and all else is at 0 K. With the Fermi level less than 1.25 eV above the valence-band top its energy is below zero, so it would form until it had pushed the Fermi level back.", "The remaining notes are on the crystal's structure and ground state.", "The crystal's relaxation moved far from the starting structure.", "The crystal's strongest bonds, judged by their lengths, formed layers before its relaxation, and now form a three-dimensional network.", "The crystal lies 71 meV per atom above another structure of this formula, a measured one (COD 2213989) in space group P2_1/m."], "on_the_method": {"known_error": "This sort of defect wasn't checked systematically, but donors' levels deeper than 0.1 eV were 0.4 eV from measured ones on average, and anion vacancies' 0.6 eV; formation energies were 0.5 eV off for Schottky and Frenkel pairs, nearly all in halides, and a like calculation of neutral oxygen vacancies was 0.8 eV off."}}, "run_times": {"this_property": ["Our DFT code, r²SCAN single point (20 atoms, 36 k-points): 25 s on 4 vCPUs (Intel Xeon).", "Our DFT code, r²SCAN single point (20 atoms, 126 k-points): 17 s on 16 vCPUs (Intel Xeon).", "Our DFT code, r²SCAN single point with band energies (20 atoms, 36 k-points, bands at 94 k-points): 16 s on 16 vCPUs (Intel Xeon).", "Our DFT code, r²SCAN single point with band energies, 2 runs (20 atoms): 23 s (60 k-points, bands at 4 k-points) and 28 s (36 k-points, bands at 10 k-points) on 4 vCPUs (Intel Xeon).", "Our DFT code, HSE06 single point (20 atoms, 24 k-points): 51 s on 16 vCPUs (Intel Xeon).", "Our DFT code, r²SCAN DFPT Γ-point phonons, permittivity and Born charges with their ground state (20 atoms, 36 k-points, further k-points of its own for the field's response): 45 s on 16 vCPUs (Intel Xeon).", "pydefect, finite-size charge corrections, 14 runs: 2 to 3 s each on 4 vCPUs (AMD EPYC), summing to 29 s.", "Its runs, timed or not, include those on the perfect crystal, and any on an element, but not those behind its hull of competing phases."]}}